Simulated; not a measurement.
{"formula": "Ag2Ni3F8", "space_group": "C2/m", "property": "band gap", "method": {"name": "HSE06, without phonons or spin–orbit coupling", "program": "dft", "known_error": "In our tests on 44 magnetic insulators of 3d metals, HSE06 missed the measured gap, mostly an edge of absorption, by 0.7 eV on average, and was usually too wide."}, "notes": ["The least direct gap is taken within one spin.", "Excitations within a partly filled d shell can absorb light far below this gap.", "Coordinates of k are in the reciprocal axes of the conventional cell.", "The remaining notes are on the crystal's structure and ground state.", "r²SCAN+U can choose the wrong magnetic order, or give one to a crystal that really has none."], "caution": "The crystal's structure or ground state is in some doubt; see the notes after the results.", "structure": {"cell": {"a": 11.56, "b": 6.119, "c": 5.25, "beta": 71.99}, "sites": [["Ag", "4i", 0.2733, 0, 0.1621], ["Ni", "2a", 0, 0, 0], ["Ni", "4h", 0, 0.2567, 0.5], ["F", "4i", 0.0946, 0, 0.5998], ["F", "4i", 0.3985, 0, 0.4399], ["F", "8j", 0.0989, 0.2242, 0.1148]], "relaxed_in": "r²SCAN+U (U = 2.4 eV on Ni)", "starting_structure": "a calculated one from the Alexandria database"}, "values": {"band_gap_eV": 4.1, "gap_type": "indirect", "valence_top_at": "zone-boundary point k = (0, 0, 0.5)", "conduction_bottom_at": "Γ", "least_direct_gap_eV": 4.24, "least_direct_gap_at": "Γ", "sizes_of_the_largest_moments_within_atomic_spheres_μB": {"Ni": 1.75}}, "ground_state": {"method": "r²SCAN+U", "program": "dft", "energy_above_hull_meV_per_atom": 45, "band_gap_eV": 2.53, "magnetic_order": "ferromagnetic", "kind_of_order_is_decided_in_this_method": false}, "notes_on_the_results": {"notes": ["Both edges belong to the majority spin.", "The remaining notes are on the crystal's structure and ground state.", "The crystal's relaxation moved far from the starting structure.", "The magnetic order is undecided, since the lowest states are too close to rank with confidence.", "The gap depends on the order: in r²SCAN+U and on the same k-points, another state, with opposed spins and no net moment, has a gap that is 0.11 eV wider."]}, "run_times": {"this_property": ["HSE06 single point with band energies (13 atoms, 48 k-points, bands at 4 k-points, spin-polarised): 60 s on 16 vCPUs (AMD EPYC)."]}}